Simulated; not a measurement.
{"material": "Cmmm Nb₅B₆(010) on P4₂/mnm RuO₂(110)", "family": "joints between two conductors", "design": {"substrate": "RuO2", "film": "Nb5B6", "fit": 1}, "method": "One abrupt interface between two stoichiometric slabs in vacuum, at 0 K, with the film strained to the substrate. Each crystal was relaxed beforehand in r²SCAN+rVV10 in VASP. The learned potential PET-MAD ranked its faces and endings, and with D3 chose the arrangement, and but for a ferromagnet set the film's thinning and inner displacements and each slab's far face, which DFT holds as they are. r²SCAN+rVV10 in our DFT code (PAW, 480 eV, dipole correction) relaxed up to 6 Å on each side of the interface, and the same atoms of each slab alone, for up to three pairs of endings. The values are those of the pair with the highest work of separation less what its two cuts cost in the potential.", "check_against_measurements": {"summary": "The works were compared with published values for 30 pairs. The 6 pairs of solid elements, whose values rest on estimated surface energies, were 0.27 J/m² off (root mean square), but the 24 of a metal on a carbide, nitride or boride, mostly measured as liquid drops and then raised by 28% (the median by which the solid metals' calculated surface energies exceed their liquids' measured surface tensions), were 1.3 J/m² too high on average, and their differences hardly beat predicting none (1.15 against 1.26 J/m²). The work functions of 41 faces, nearly all of elements, were 0.31 eV off, and 0.11 eV too low on average. Works between other compounds, and the distance, are unchecked. About a fifth of the library was added after this comparison: most of its magnets, ordered alloys and semimetals, every crystal of over 24 atoms, and those with Pr, Nd or a noble gas.", "properties": {"work of separation": {"bar": "missed, with an error in a change of 1.18 J/m², against a bar of 0.45 and 1.44 for predicting no change", "least_change_taken_as_resolved": "1.45 J/m²"}, "contact potential": {"bar": "missed, with an error in a change of 0.41 eV, against a bar of 0.30 and 0.82 for predicting no change", "least_change_taken_as_resolved": "0.45 eV"}}}, "known_limit": "Where a line on other endings gives only their values, their warnings weren't printed. Such an ending may have a field, charge in its bands, next to no gap or rearranged atoms, as about half of those in a test of junctions did.", "warnings": ["Nothing tests whether the two crystals would react, or whether this interface could be grown. Other faces, endings or oxygen contents can give very different values."], "substrate": {"formula": "RuO2", "space_group": "P4_2/mnm", "lattice_lengths_A": [4.469, 4.469, 3.11], "face": "(110)", "cells_in_the_ending": 1, "outer_planes_before_relaxing": "O, Ru₂O₂ at 1.2 Å, O at 2.5 Å", "bare_work_function_eV": 5.46}, "film": {"formula": "Nb5B6", "space_group": "Cmmm", "lattice_lengths_A": [3.152, 22.757, 3.299], "face": "(010)", "cells_in_the_ending": 1, "outer_planes_before_relaxing": "Nb, B at 0.7 Å, B at 1.7 Å, Nb at 2.6 Å", "bare_work_function_eV": 4.27}, "fit": "2 cells of Nb₅B₆(010) on 1 of RuO₂(110), with [100] along [001], in 19.7 Å² and 68 atoms; the film is strained by −1.3% and −4.2% in the plane and +1.5% along its normal", "values": {"work_of_separation_J_per_m2": 4.82, "shortest_distance_across_A": 2.03, "contact_potential_eV": -1.19}, "standard_errors": {}, "definitions": {"work_of_separation_J_per_m2": "The energy to part the interface into two relaxed slabs, with the film still strained.", "shortest_distance_across_A": "The shortest distance between an atom of the substrate and one of the film.", "contact_potential_eV": "The film's work function less the substrate's, on the bare faces that join."}, "search": ["the learned potential PET-MAD, with D3's dispersion, relaxed 32 placings of 2 pairs of endings, and has a work of separation of 4.68 J/m² for this one", "RuO₂ ends, before relaxing and in one cell of its face, in O, Ru₂O₂ at 1.2 Å, O at 2.5 Å", "Nb₅B₆ ends, before relaxing and in one cell of its face, in Nb, B at 0.7 Å, B at 1.7 Å, Nb at 2.6 Å"], "other_endings": ["in the same DFT with Nb₅B₆ ending in Nb, B at 0.7 Å, B at 1.8 Å, Nb at 2.5 Å, which ranks 0.15 J/m² behind: contact potential −1.16 eV and work of separation 4.68 J/m²"], "bonding": "shortest distance across 2.03 Å (Nb–O, the film's atom first); contacts within 1.17 times their covalent radii and 0.7 Å of both atoms' shortest: Nb–O 20.4 per nm² at 2.03–2.33 Å, Nb–Ru 10.2 per nm² at 2.67–2.72 Å", "structure": {"cell_A": [[3.11, 0.0, 0.0], [0.0, 6.32, 0.0], [0.0, 0.0, 48.0]], "symbols": "O Ru Ru O O O O Ru Ru O O O O Ru Ru O O O O Ru Ru O O O Nb B B Nb Nb B B Nb B B Nb Nb B B Nb Nb B B Nb B B Nb Nb B B Nb Nb B B Nb B B Nb Nb B B Nb Nb B B Nb B B Nb", "substrate_atoms": 24, "positions_from_the_learned_potential_A": [[3.11, 0.0, 6.77], [0.0, 3.16, 8.04], [1.55, 0.0, 7.86], [1.56, 1.96, 7.89], [1.56, 4.36, 7.89], [0.0, 0.0, 9.15], [3.11, 3.16, 9.91], [0.0, 0.0, 11.09], [1.55, 3.16, 11.12], [1.56, 5.1, 11.11], [1.56, 1.22, 11.11], [0.0, 3.16, 12.34], [0.0, 0.0, 13.04], [0.0, 3.17, 14.25], [1.55, 6.32, 14.31], [1.56, 1.94, 14.3], [1.56, 4.39, 14.24], [0.0, 6.27, 15.53], [3.11, 3.28, 16.16], [0.0, 0.14, 17.63], [1.55, 3.2, 17.33], [1.56, 5.13, 18.09], [1.56, 1.3, 17.37], [3.11, 3.15, 18.6], [1.56, 0.1, 41.23], [0.0, 1.67, 40.44], [1.56, 1.68, 39.47], [0.01, 0.1, 38.68], [1.56, 1.68, 36.84], [0.01, 0.1, 36.08], [1.56, 0.1, 35.12], [0.01, 1.68, 34.2], [1.56, 0.1, 33.28], [0.01, 0.1, 32.32], [1.56, 1.68, 31.56], [0.01, 0.1, 29.72], [1.56, 1.68, 28.94], [0.01, 1.68, 27.91], [1.56, 0.1, 27.13], [0.01, 1.68, 25.29], [1.56, 0.1, 24.54], [0.0, 0.1, 23.58], [1.56, 1.68, 22.66], [0.0, 0.08, 21.75], [1.56, 0.1, 20.85], [0.0, 1.66, 19.97], [1.56, 3.26, 41.23], [0.0, 4.83, 40.44], [1.56, 4.84, 39.47], [0.01, 3.26, 38.68], [1.56, 4.84, 36.84], [0.01, 3.26, 36.08], [1.56, 3.26, 35.12], [0.01, 4.84, 34.2], [1.56, 3.26, 33.28], [0.01, 3.26, 32.32], [1.56, 4.84, 31.56], [0.01, 3.26, 29.72], [1.56, 4.84, 28.94], [0.01, 4.84, 27.91], [1.56, 3.26, 27.13], [0.01, 4.84, 25.29], [1.56, 3.26, 24.53], [0.0, 3.26, 23.58], [1.56, 4.84, 22.66], [0.0, 3.28, 21.74], [1.56, 3.28, 20.89], [0.01, 4.9, 19.83]], "relaxed_positions_A": [[3.11, 0.0, 6.77], [0.0, 3.16, 8.04], [1.55, 0.0, 7.86], [1.56, 1.96, 7.89], [1.56, 4.36, 7.89], [0.0, 0.0, 9.15], [3.11, 3.16, 9.91], [0.0, 0.0, 11.09], [1.55, 3.16, 11.12], [1.56, 5.1, 11.11], [1.56, 1.22, 11.11], [0.0, 3.16, 12.34], [0.0, 0.0, 13.04], [0.0, 3.18, 14.23], [1.56, 6.33, 14.32], [1.56, 1.94, 14.28], [1.56, 4.41, 14.23], [0.0, 6.29, 15.55], [3.11, 3.29, 16.13], [0.0, 0.13, 17.7], [1.56, 3.2, 17.3], [1.56, 5.12, 18.13], [1.56, 1.31, 17.4], [3.11, 3.14, 18.59], [1.56, 0.08, 41.27], [0.0, 1.66, 40.48], [1.56, 1.66, 39.51], [0.0, 0.08, 38.72], [1.56, 1.66, 36.88], [0.0, 0.08, 36.12], [1.56, 0.08, 35.16], [0.0, 1.66, 34.24], [1.56, 0.08, 33.33], [0.0, 0.08, 32.37], [1.56, 1.66, 31.6], [0.0, 0.08, 29.76], [1.56, 1.66, 28.98], [0.0, 1.66, 27.96], [1.56, 0.08, 27.17], [0.0, 1.66, 25.33], [1.56, 0.08, 24.57], [0.0, 0.08, 23.6], [1.56, 1.66, 22.69], [0.0, 0.06, 21.76], [1.56, 0.08, 20.86], [0.0, 1.64, 19.96], [1.56, 3.24, 41.27], [0.0, 4.82, 40.48], [1.56, 4.82, 39.51], [0.0, 3.24, 38.72], [1.56, 4.82, 36.88], [0.0, 3.24, 36.12], [1.56, 3.24, 35.16], [0.0, 4.82, 34.24], [1.56, 3.24, 33.33], [0.0, 3.24, 32.37], [1.56, 4.82, 31.6], [0.0, 3.24, 29.76], [1.56, 4.82, 28.98], [0.0, 4.82, 27.96], [1.56, 3.24, 27.17], [0.0, 4.82, 25.33], [1.56, 3.24, 24.56], [0.0, 3.25, 23.6], [1.56, 4.82, 22.7], [0.0, 3.25, 21.74], [1.56, 3.26, 20.91], [0.0, 4.86, 19.85]], "largest_force_eV_per_A": 0.067}, "run_times": ["structure search with the learned potential PET-MAD and D3 (68 atoms): 98 s on 16 vCPUs (Intel Xeon).", "r²SCAN+rVV10 relaxation of a slab in our DFT code, 5 runs (24 to 68 atoms): 29 to 253 s each on 16 vCPUs (AMD EPYC, Intel Xeon).", "r²SCAN+rVV10 single point of a slab in our DFT code, 5 runs (24 to 68 atoms): 23 to 116 s each on 16 vCPUs (AMD EPYC, Intel Xeon)."]}